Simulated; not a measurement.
{"formula": "Na2AuSn3", "space_group": "P6_3/mmc", "property": "optical response and colour of a metal", "method": {"name": "r²SCAN", "program": "dft", "known_error": "In our tests on 21 metals, its reflectance near 633 nm missed the measured one by 4 percentage points in the median, but by 19 to 28 in copper, TiN and AuAl₂, and in an earlier test by 38 in VN."}, "notes": ["The spectrum is that of independent particles, without local fields or spin–orbit coupling. The free electrons' damping isn't calculated, but taken as 0.1 eV. The transitions between bands are smeared by 0.1 eV, and their lifetimes, which would smooth peaks and dips, are left out.", "A reflectance is a flat surface's at normal incidence, and the colour is that of its mirror reflection in daylight. They and ε are means over polarisations. The film is free-standing and has that mean ε, and the sunlight is AM1.5G. The sphere is far smaller than the wavelength, and a value for a range is a mean over photon energy.", "The lowest plasmon is taken as the first energy at which ε₁ rises through zero with an ε₂ under 2, or under 5 if that zero is sharp. The strongest peak of energy loss can lie far higher. Over 8 eV ε₁ often grazes zero, so the plasmon can be many eV wide, and another zero could have counted. Its energy hasn't been tested against measurement."], "values": {"unscreened_plasma_energy_of_free_electrons_eV": 1.99, "least_unscreened_plasma_energy_over_polarisations_eV": 1.82, "polarisation_of_plasmon_and_onset": "across c", "lowest_plasmon_eV": 11.88, "interband_onset_eV": null, "reflectance_percent": {"450 nm": 60, "550 nm": 60, "633 nm": 55, "650 nm": 54}, "permittivity_at_633_nm": {"ε1": 20, "ε2": 29}, "interband_ε2": {"0.5 eV": 16, "0.75 eV": 13, "1 eV": 12, "1.25 eV": 16, "1.5 eV": 19, "2 eV": 31, "3 eV": 19, "5 eV": 4.5}, "colour_CIELAB": {"L*": 81, "a*": -1, "b*": -1, "C*": 2}, "sunlight_absorbed_by_an_opaque_piece_percent": 47, "daylight_through_a_10_nm_film_percent": 13, "width_of_hyperbolic_range_eV": 0.0, "absorption_of_a_small_sphere_in_water_um2_per_um3": {"400 to 700 nm": 9.4, "700 to 1350 nm": 2.6}, "mean_interband_ε2_from_800_to_2500_nm": 14}, "structure": {"cell": {"a": 9.669, "c": 7.579}, "sites": [["Na", "2b", 0, 0, 0.25], ["Na", "6h", 0.4677, 0.9354, 0.25], ["Au", "4f", "1/3", "2/3", 0.537], ["Sn", "12k", 0.1711, 0.3422, 0.5542]], "relaxed_in": "r²SCAN", "starting_structure": "a calculated one from the Materials Project"}, "ground_state": {"method": "r²SCAN", "program": "dft", "energy_above_hull_meV_per_atom": 0, "magnetic_order": "none"}, "notes_on_the_results": {"notes": ["The free electrons' plasma energy is 1.99 eV (2.1 across c and 1.8 along c). The plasmon is given for light polarised across c, where the crystal conducts best. That polarisation's ε₁ first rises through zero at 0.36 eV, but with an ε₂ of 30 that is too damped to count as a plasmon. The lowest zero that is sharp, or has little loss, is the plasmon at 11.88 eV.", "Up to 8 eV, the mean ε₂ of the transitions between bands has a local peak of 35 at 2.2 eV. For light polarised across c, the ε₂ of the transitions between bands is already over 1 at 0.3 eV, the lowest energy that is looked at, so no onset is given. A clear window, in which it stays under 1 just above the plasmon, is looked for only where the plasmon lies under 5 eV.", "The absorption of a small sphere of it in water has no strong, clear peak between 0.5 and 5 eV, but rises to 110 μm² per μm³ by 5 eV. The sphere's plasmon needs ε₁ near −3.5 and a small ε₂.", "From 2.40 eV to 2.71 eV, ε₁ is negative for one polarisation and positive for another, and that is the widest of several such stretches. But to count as hyperbolic it has to be larger in size than ε₂ in both, and no such range is 0.05 eV wide. Within that stretch it comes nearest at 2.56 eV, where ε is −4.8 + 28i across c and 3.2 + 23i along c."]}, "run_times": {"this_property": ["r²SCAN single point with independent-particle optics (24 atoms, 150 k-points, 169 empty bands, k·p interpolation between the k-points): 82 min on 16 vCPUs (Intel Xeon 6975P-C)."]}}